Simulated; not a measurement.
{"material": "amorphous SiO₂/largely crystalline HfO₂ with an oxide layer of 75% Y and 25% Tl", "family": "dipole layers between amorphous silica and largely crystalline hafnia", "design": {"dopant": "Tl", "codopant": "Y", "share": 75}, "added_cations_1e14_per_cm2": {"Tl": 1.81, "Y": 5.44}, "method": "Learned potentials made this structure. NEP89 quenched the two films, and PET-MAD relaxed them, and then, with every mass set to 25 u, melted the middle of the stack at 5000 K, held it at 3200 K for 4.5 ps, cooled it to 1400 K in 9 ps and then to 100 K, and relaxed it. r²SCAN at 500 eV (PAW, Γ point, dipole correction) then relaxed it for up to 12 steps, towards 0.12 eV/Å. Atoms tagged 0 stayed where the potentials put them, and those tagged 2 moved as one body. The undoped stacks' and crystalline oxides' values were calculated beforehand in the DFT code, with the same PAW files. A threshold shift is the vacuum step of a blank, which is the same stack with a layer of HfO₂, less this stack's.", "check_against_measurements": "This method missed its check: for six elements, differences between mean shifts were 0.32 V off, where 0.25 was allowed and predicting no change gives 0.44. That supports a large change's direction, and not its size. The other quantities are unchecked. No measured shift was compared for Tl. Measured with Y alone, in other stacks: −0.14 V for 0.1 nm of its oxide, and −0.22 V for 0.7 nm (Zheng et al., IEEE Transactions on Electron Devices, 2022).", "limits": "There is no silicon channel, gate metal or fixed charge, and the layer was put at the interface by hand. The potentials have no explicit long-range electrostatics. PET-MAD's energies favour large dipoles more than r²SCAN's do, so it probably exaggerates differences between layers. The slab's free faces can set its gap. The melt's height is fixed by an assumed volume for each oxide, which the added thickness mostly repeats.", "note": "This is one small glass. Its step scatters from glass to glass by 0.6 to 1.2 V, depending on the layer, so only the mean of many is a prediction. A state's shares are as the DFT code divides it among the atoms, and another division would give other shares.", "zero_of_the_shifts": "The blank only adds HfO₂ to HfO₂, which should shift nothing, yet its vacuum step lies 0.26 ± 0.05 V from that of the stack with no layer, for an unknown cause. So the zero of these shifts is unsure by about that much, and those from the blank were mostly more negative than the measured ones.", "threshold_shift_of_all_cells_V": {"mean": -0.614, "standard_error": 0.071, "cells": 126, "mean_from_the_stack_with_no_layer": -0.345}, "r2SCAN": {"vacuum_step_hafnia_less_silica_eV": -2.388, "slab_gap_eV": 2.718, "highest_filled_state_shares": {"O": 0.65, "Si": 0.04, "Hf": 0.0, "Y": 0.0, "Tl": 0.3}, "lowest_empty_state_shares": {"O": 0.39, "Si": 0.0, "Hf": 0.61, "Y": 0.0, "Tl": 0.0}, "threshold_shift_V": 0.727, "largest_force_left_eV_per_angstrom": 0.108, "dopants": {"Tl": {"effective_coordination_number": 2.75, "oxygen_bond_angstrom": 2.564, "share_of_its_oxygens_on_Si": 0.5, "share_of_its_oxygens_on_Hf": 0.5}, "Y": {"effective_coordination_number": 5.21, "oxygen_bond_angstrom": 2.251, "share_of_its_oxygens_on_Si": 0.55, "share_of_its_oxygens_on_Hf": 0.41}}, "Si_O_Si_bridges": 42, "oxygens_on_one_Si": 12, "O_O_bonds": 0}, "structure_from_the_learned_potentials": {"cell_angstrom": [10.5, 10.5, 29.0], "elements": "O O O O O O Si O O O O Si O Si O O O O O O Si Si O O O Si O O Si Si O O Si O O O Si Si O O O Si O Si O Si O O O O O Si Si Si O O Si Si O Si O Si O Si O O O Si O O O Si O Hf Hf O O Hf O Hf Hf O O Hf O O Hf O O O O O Hf Hf Hf O O O O O O Hf O Hf O O O Hf O Hf O Hf Hf Hf O O Hf O O O O O O Hf O O O O O O O O Hf O O O Hf Hf O O Hf Hf O O Y O O O O O O O Y O O O Tl Y Y Y Y Tl", "tags": "011100101001001010101011100101000010110010110100011001110010010011011101122211221122222221111111222122221222111221111121211112221121122121222111111111111111111111", "positions_angstrom": [[5.513, 0.102, 5.49], [9.891, 0.636, 9.866], [10.257, 6.22, 11.942], [5.988, 7.096, 10.408], [1.048, 9.253, 6.254], [4.401, 6.578, 8.378], [4.338, 3.347, 9.596], [0.268, 1.223, 5.449], [4.612, 1.91, 10.318], [9.171, 1.807, 7.435], [7.974, 6.078, 5.321], [4.992, 2.57, 14.675], [6.774, 4.021, 6.299], [9.333, 6.546, 8.063], [5.23, 0.438, 12.201], [2.059, 8.61, 8.567], [10.026, 8.747, 10.741], [5.366, 3.629, 8.381], [9.279, 6.611, 9.641], [2.837, 3.448, 8.941], [5.03, 7.748, 9.321], [8.251, 4.642, 6.1], [4.646, 4.384, 10.786], [8.016, 7.52, 11.841], [3.614, 1.703, 14.503], [6.03, 10.327, 8.504], [4.247, 4.987, 6.336], [6.507, 0.162, 9.973], [10.263, 1.562, 8.588], [2.374, 8.555, 10.154], [8.074, 7.434, 7.508], [4.642, 2.486, 6.082], [9.298, 1.867, 5.815], [9.106, 3.44, 5.378], [10.409, 0.266, 12.498], [2.879, 0.58, 5.989], [5.974, 1.289, 11.038], [1.392, 6.092, 12.015], [4.71, 0.629, 7.964], [7.489, 8.835, 5.394], [8.382, 10.402, 14.284], [4.408, 0.924, 6.374], [1.942, 7.279, 11.008], [9.88, 9.935, 13.852], [7.22, 0.104, 7.451], [4.939, 4.779, 12.33], [5.75, 8.758, 8.267], [9.016, 5.047, 7.489], [2.831, 7.26, 6.433], [7.086, 2.265, 11.506], [1.765, 9.936, 10.846], [1.318, 0.357, 6.37], [1.547, 7.996, 7.16], [1.643, 3.347, 10.176], [3.566, 9.596, 13.945], [1.96, 2.181, 11.222], [7.268, 7.373, 6.074], [4.265, 6.544, 6.756], [5.778, 7.93, 13.075], [5.257, 3.793, 6.768], [1.049, 0.831, 7.906], [6.496, 7.041, 11.948], [5.643, 7.14, 6.114], [7.098, 10.354, 5.839], [3.91, 5.909, 12.728], [3.985, 8.652, 10.197], [0.276, 7.023, 7.442], [0.103, 10.219, 10.994], [5.215, 3.346, 16.121], [0.289, 2.982, 9.274], [8.124, 0.929, 5.177], [9.42, 7.305, 11.118], [0.406, 4.227, 18.232], [0.409, 1.799, 23.392], [0.41, 7.054, 23.39], [5.662, 2.952, 23.814], [1.973, 1.746, 19.723], [5.561, 3.66, 18.025], [9.163, 8.203, 23.815], [9.16, 9.638, 22.287], [0.421, 0.456, 19.712], [9.162, 9.818, 20.208], [2.155, 8.201, 23.817], [7.409, 7.055, 23.396], [7.409, 0.549, 21.806], [3.909, 0.549, 21.804], [2.16, 4.388, 22.294], [5.66, 8.203, 23.823], [9.16, 5.761, 23.764], [5.638, 4.949, 20.009], [1.997, 1.944, 16.941], [4.116, 7.521, 18.631], [5.506, 8.47, 17.392], [2.158, 8.362, 18.302], [7.57, 0.595, 19.622], [9.238, 7.082, 19.722], [7.413, 3.276, 21.999], [3.91, 5.8, 21.809], [0.413, 5.792, 21.811], [8.957, 2.675, 16.5], [0.411, 3.266, 22.002], [3.909, 7.051, 23.395], [5.657, 0.511, 23.761], [2.159, 9.636, 22.285], [0.53, 7.082, 17.892], [0.41, 8.516, 21.992], [2.162, 5.759, 23.765], [5.661, 4.392, 22.29], [6.284, 1.618, 14.606], [3.81, 0.528, 19.601], [8.018, 10.151, 17.94], [5.659, 9.64, 22.291], [9.163, 4.39, 22.293], [7.506, 5.994, 19.668], [7.418, 4.784, 18.029], [9.074, 4.62, 20.13], [2.261, 3.192, 18.335], [5.693, 10.245, 20.006], [2.158, 2.948, 23.822], [3.632, 9.965, 17.881], [3.91, 3.274, 22.004], [7.015, 2.235, 18.541], [2.153, 4.552, 20.173], [3.718, 5.885, 19.717], [3.726, 4.704, 18.07], [9.159, 0.509, 23.759], [3.911, 8.523, 22.006], [0.409, 0.542, 21.807], [5.952, 9.957, 16.17], [4.297, 2.306, 18.832], [7.409, 5.802, 21.811], [9.933, 8.367, 13.561], [9.185, 8.436, 18.164], [9.16, 2.951, 23.819], [5.658, 5.761, 23.763], [2.368, 8.244, 16.225], [7.41, 1.805, 23.388], [0.401, 5.832, 19.583], [7.409, 8.523, 22.004], [2.158, 0.506, 23.758], [3.909, 1.801, 23.39], [8.991, 3.371, 18.253], [2.203, 9.735, 20.132], [2.025, 7.044, 19.901], [3.118, 0.822, 12.394], [8.986, 7.828, 16.352], [6.454, 5.455, 12.359], [0.514, 10.123, 15.036], [7.036, 7.618, 18.505], [1.598, 4.717, 11.104], [5.25, 7.238, 15.942], [1.64, 6.464, 13.613], [7.768, 0.959, 16.088], [9.418, 1.786, 19.445], [0.457, 9.671, 18.156], [4.946, 3.568, 13.391], [7.429, 6.0, 15.309], [6.017, 9.946, 13.95], [0.413, 7.627, 15.289], [2.549, 0.138, 15.808], [3.737, 7.424, 14.255], [8.19, 3.97, 10.485]]}, "structure_after_r2SCAN": {"cell_angstrom": [10.5, 10.5, 29.0], "elements": "O O O O O O Si O O O O Si O Si O O O O O O Si Si O O O Si O O Si Si O O Si O O O Si Si O O O Si O Si O Si O O O O O Si Si Si O O Si Si O Si O Si O Si O O O Si O O O Si O Hf Hf O O Hf O Hf Hf O O Hf O O Hf O O O O O Hf Hf Hf O O O O O O Hf O Hf O O O Hf O Hf O Hf Hf Hf O O Hf O O O O O O Hf O O O O O O O O Hf O O O Hf Hf O O Hf Hf O O Y O O O O O O O Y O O O Tl Y Y Y Y Tl", "tags": "011100101001001010101011100101000010110010110100011001110010010011011101122211221122222221111111222122221222111221111121211112221121122121222111111111111111111111", "positions_angstrom": [[5.513, 0.102, 5.49], [9.856, 0.633, 9.843], [10.214, 6.153, 11.885], [5.966, 7.062, 10.378], [1.048, 9.253, 6.254], [4.401, 6.578, 8.378], [4.33, 3.327, 9.567], [0.268, 1.223, 5.449], [4.577, 1.896, 10.32], [9.171, 1.807, 7.435], [7.974, 6.078, 5.321], [4.882, 2.461, 14.504], [6.774, 4.021, 6.299], [9.333, 6.546, 8.063], [5.218, 0.36, 12.12], [2.059, 8.61, 8.567], [9.948, 8.717, 10.66], [5.366, 3.629, 8.381], [9.246, 6.567, 9.638], [2.837, 3.448, 8.941], [5.016, 7.751, 9.31], [8.251, 4.642, 6.1], [4.627, 4.397, 10.709], [7.97, 7.451, 11.836], [3.525, 1.575, 14.344], [6.03, 10.327, 8.504], [4.247, 4.987, 6.336], [6.537, 0.186, 9.954], [10.263, 1.562, 8.588], [2.35, 8.527, 10.147], [8.074, 7.434, 7.508], [4.642, 2.486, 6.082], [9.298, 1.867, 5.815], [9.106, 3.44, 5.378], [10.255, 0.232, 12.439], [2.879, 0.58, 5.989], [5.963, 1.282, 11.02], [1.343, 6.027, 11.948], [4.71, 0.629, 7.964], [7.489, 8.835, 5.394], [8.217, 10.204, 14.167], [4.408, 0.924, 6.374], [1.906, 7.253, 10.996], [9.748, 9.837, 13.747], [7.22, 0.104, 7.451], [4.888, 4.726, 12.255], [5.75, 8.758, 8.267], [9.016, 5.047, 7.489], [2.831, 7.26, 6.433], [7.016, 2.301, 11.513], [1.692, 9.888, 10.837], [1.318, 0.357, 6.37], [1.547, 7.996, 7.16], [1.628, 3.324, 10.124], [3.424, 9.488, 13.768], [1.889, 2.142, 11.158], [7.268, 7.373, 6.074], [4.265, 6.544, 6.756], [5.7, 7.825, 13.028], [5.257, 3.793, 6.768], [1.049, 0.831, 7.906], [6.456, 6.966, 11.909], [5.643, 7.14, 6.114], [7.098, 10.354, 5.839], [3.846, 5.833, 12.665], [3.961, 8.638, 10.207], [0.276, 7.023, 7.442], [0.03, 10.177, 10.952], [5.061, 3.269, 15.927], [0.271, 2.993, 9.234], [8.124, 0.929, 5.177], [9.378, 7.277, 11.108], [0.228, 4.037, 18.012], [0.207, 1.607, 23.128], [0.208, 6.862, 23.126], [5.46, 2.76, 23.55], [1.765, 1.57, 19.451], [5.386, 3.507, 17.826], [8.961, 8.012, 23.551], [8.958, 9.447, 22.022], [0.219, 0.279, 19.456], [8.96, 9.635, 19.954], [1.953, 8.01, 23.552], [7.207, 6.864, 23.131], [7.207, 0.358, 21.542], [3.707, 0.358, 21.54], [1.958, 4.196, 22.03], [5.458, 8.011, 23.559], [8.958, 5.57, 23.5], [5.448, 4.761, 19.76], [1.873, 1.806, 16.688], [3.94, 7.395, 18.441], [5.346, 8.444, 17.286], [1.971, 8.195, 18.082], [7.379, 0.414, 19.355], [9.069, 6.884, 19.474], [7.211, 3.084, 21.735], [3.708, 5.609, 21.544], [0.211, 5.601, 21.547], [8.876, 2.531, 16.271], [0.209, 3.075, 21.737], [3.707, 6.86, 23.131], [5.455, 0.32, 23.496], [1.957, 9.445, 22.021], [0.363, 6.894, 17.651], [0.208, 8.325, 21.728], [1.96, 5.568, 23.501], [5.459, 4.2, 22.025], [6.189, 1.537, 14.445], [3.597, 0.384, 19.358], [7.816, 9.952, 17.699], [5.457, 9.448, 22.027], [8.961, 4.198, 22.029], [7.323, 5.826, 19.428], [7.238, 4.622, 17.797], [8.884, 4.435, 19.89], [2.086, 3.039, 18.077], [5.491, 10.056, 19.714], [1.956, 2.757, 23.558], [3.425, 9.819, 17.668], [3.708, 3.083, 21.74], [6.847, 2.049, 18.248], [1.977, 4.378, 19.927], [3.532, 5.726, 19.46], [3.54, 4.562, 17.816], [8.957, 0.317, 23.495], [3.709, 8.332, 21.742], [0.207, 0.351, 21.543], [5.71, 9.96, 16.069], [4.119, 2.16, 18.63], [7.207, 5.61, 21.547], [9.904, 8.289, 13.368], [8.995, 8.242, 17.925], [8.958, 2.759, 23.555], [5.456, 5.569, 23.499], [2.21, 8.088, 16.027], [7.208, 1.614, 23.124], [0.223, 5.649, 19.327], [7.207, 8.332, 21.74], [1.956, 0.315, 23.493], [3.707, 1.61, 23.126], [8.81, 3.211, 18.016], [1.999, 9.563, 19.89], [1.834, 6.864, 19.666], [3.112, 0.785, 12.222], [8.801, 7.621, 16.129], [6.406, 5.382, 12.325], [0.323, 10.015, 14.965], [6.862, 7.479, 18.344], [1.582, 4.684, 11.042], [5.138, 7.239, 15.826], [1.568, 6.348, 13.551], [7.62, 0.867, 15.914], [9.215, 1.593, 19.181], [0.257, 9.485, 17.925], [4.822, 3.452, 13.229], [7.224, 5.84, 15.111], [5.856, 9.822, 13.873], [0.27, 7.444, 15.098], [2.399, -0.009, 15.583], [3.614, 7.334, 14.164], [8.249, 3.943, 10.51]]}, "run_times": ["melt and quench of 2 cells with the learned potential PET-MAD, 64 runs (162 atoms): 1,993 to 5,493 s each on 4 vCPUs (AMD EPYC, Intel Xeon).", "r²SCAN relaxation, 126 runs (162 atoms): 98 to 1,571 s each on 16 vCPUs (AMD EPYC, Intel Xeon).", "HSE06 single point, 3 runs (162 atoms): 834 to 1,563 s each on 16 vCPUs (Intel Xeon)."]}